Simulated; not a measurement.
{"formula": "CuNi(SO4)2", "space_group": "P2_1/c", "property": "band gap and magnetic moments under pressure", "method": {"name": "r²SCAN+U (U = 2.4 eV on Ni), from cells of slightly less and more volume with the shape and atoms relaxed, at 0 K", "program": "dft", "known_error": "In our tests of r²SCAN on nine mostly stiff crystals without moments, the gap's dE/d ln V was on average 1.0 eV from the measured one and its dE/dP 7 meV per GPa, though a soft crystal's error per GPa can be many times that, and those tests say nothing of a magnet's slopes."}, "notes": ["The remaining notes are on the crystal's structure and ground state.", "r²SCAN+U can choose the wrong magnetic order, or give one to a crystal that really has none."], "caution": "Some of these results are doubtful; see the notes after them.", "values": {"gap_slope_with_pressure_meV_per_GPa": -8.3, "gap_slope_with_log_volume_eV": 0.58, "least_direct_gap_slope_with_log_volume_eV": 0.32, "log_moment_slope_with_log_volume": 0.01, "hydrostatic_bulk_modulus_GPa": 70.4}, "structure": {"cell": {"a": 4.83, "b": 8.42, "c": 7.864, "beta": 122.19}, "sites": [["Cu", "2a", 0, 0, 0], ["Ni", "2d", 0.5, 0, 0.5], ["S", "4e", 0.19, 0.1821, 0.7264], ["O", "4e", 0.1233, 0.6378, 0.9514], ["O", "4e", 0.1892, 0.1379, 0.2443], ["O", "4e", 0.2421, 0.119, 0.9158], ["O", "4e", 0.4665, 0.1333, 0.7095]], "relaxed_in": "r²SCAN+U (U = 2.4 eV on Ni)", "starting_structure": "a guess, made by putting other elements into another crystal's structure, and relaxing or resizing it with learned potentials"}, "ground_state": {"method": "r²SCAN+U", "program": "dft", "energy_above_hull_meV_per_atom": 0, "band_gap_eV": 1.61, "magnetic_order": "antiferromagnetic"}, "notes_on_the_results": {"notes": ["With 2% less and more volume (steps of 0.02 in ln V), and the shape and atoms relaxed, in the same magnetic order, the pressure changes by +1.49 and −1.33 GPa, which is a bulk modulus of 70.4 GPa. Each 1% of volume changes a by 0.45%, b by 0.07% and c by 0.29%, and the angles too.", "The r²SCAN+U gap changes by −15 meV when squeezed and by +8 meV when stretched, so dE/d ln V is 0.58 eV and dE/dP is −8.3 meV per GPa. The two sides differ, so that slope is rough.", "The least direct gap changes by −9 meV when squeezed and by +4 meV when stretched, so its dE/d ln V is 0.32 eV and its dE/dP is −4.5 meV per GPa. The two sides differ, so that slope is rough.", "The integral of the spin density's size, which is 0.24 μB per atom, changes by −0.01% when squeezed and by +0.01% when stretched, so d ln m/d ln V is 0.01.", "A slope of under 1 eV in the volume is within the method's error, so even its sign is unsure.", "The remaining notes are on the crystal's structure and ground state.", "The crystal has moments on Cu, which has no U, and in our tests on such compounds the gap in r²SCAN+U was typically a third of HSE06's."]}, "run_times": {"this_property": ["r²SCAN+U relaxation in a fixed cell, 7 runs (24 atoms, 144 k-points, spin-polarised): from 51 s (2 steps) to 2.1 min (6 steps) on 16 vCPUs (AMD EPYC), summing to 12 min.", "r²SCAN+U single point with band energies, 3 runs (24 atoms, 144 k-points, spin-polarised): from 41 s to 54 s (both of those: bands at 82 k-points) on 16 vCPUs (AMD EPYC), summing to 2.4 min.", "Together these used 3.7 vCPU-hours."]}}